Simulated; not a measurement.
{"formula": "NaTl3Pa2Te6", "space_group": "C2/m", "property": "magnetic ground state among collinear orders", "method": {"name": "r²SCAN+rVV10", "program": "dft", "known_error": "On compounds of Ce, Yb and the actinides in our tests, it told rightly whether a magnet has a net moment or is an antiferromagnet in 29 of 41, and gave moments to 30 of 43 that have no magnetic order. Its competing phases and elements may have used any of our builds. Put on one zero, their energies agreed within 0.13 meV per atom in nine of ten, but about one magnetic run in fifty ended in another state."}, "notes": ["The moments are spins alone, and a site's is that within a sphere whose radius is about 0.4 of its atom's shortest bond.", "The values with spin–orbit coupling rest on a further run, with no atom moved and the spins started along c. All the others leave it out.", "Few compounds of Pa have been made, so a missing competing phase is likelier than usual.", "A partly filled 5f shell has several states in r²SCAN, and a calculation can end in one that is up to 0.1 eV per atom above the lowest, with another gap and another ranking of the magnetic orders.", "The moments on protactinium are the spins alone, without the orbital moment, which opposes the spin and is usually as large or larger. The real moments on protactinium, and their order, may be quite different, or they may vanish.", "The fillings of the 5f orbitals in these states weren't compared, so some of the difference between them may not be a coupling of the spins.", "With moments on an open 5f shell, the gap in r²SCAN+rVV10 was typically one to two thirds of HSE06's in our tests, both without spin–orbit coupling, which may narrow them.", "With spin–orbit coupling a gap in r²SCAN+rVV10 is usually too narrow, so it needn't be nearer the real one than the gap without."], "caution": "Some of these results are doubtful; see the notes after them.", "values": {"magnetic_order": "antiferromagnetic", "kind_of_order_is_decided_in_this_method": true, "net_moment_μB_per_formula_unit": 0.0, "site_moments_μB": {"Pa": [1.04, -1.04]}, "with_spin_orbit": {"sizes_of_spin_moments_μB": {"Pa": 0.95}}, "without_it_on_the_same_k_points": {"sizes_of_spin_moments_μB": {"Pa": 1.04}}, "list_of_orders": [{"order": "the ground state's order (spins opposed in all of the Pa–Pa pairs at 4.40 Å, half at 4.64 Å, none at 7.57 Å and half at 8.39 Å)", "energy_meV_per_magnetic_atom": -21}, {"order": "spins opposed in all of the Pa–Pa pairs at 4.40 Å, half at 4.64 Å, all at 7.57 Å and half at 8.39 Å", "energy_meV_per_magnetic_atom": -21}, {"order": "spins opposed in none of the Pa–Pa pairs at 4.40 Å, none at 4.64 Å, all at 7.57 Å and all at 8.39 Å", "energy_meV_per_magnetic_atom": -0.2}, {"order": "spins opposed in none of the Pa–Pa pairs at 4.40 Å, none at 4.64 Å, none at 7.57 Å and all at 8.39 Å", "energy_meV_per_magnetic_atom": -0.1}, {"order": "parallel spins", "energy_meV_per_magnetic_atom": 0}]}, "structure": {"cell": {"a": 20.767, "b": 4.505, "c": 9.571, "beta": 108.67}, "sites": [["Na", "2a", 0, 0, 0], ["Tl", "2c", 0, 0, 0.5], ["Tl", "4i", 0.3447, 0, 0.1754], ["Pa", "4i", 0.3368, 0, 0.6805], ["Te", "4i", 0.17, 0, 0.1032], ["Te", "4i", 0.1749, 0, 0.5572], ["Te", "4i", 0.4856, 0, 0.7544]], "relaxed_in": "r²SCAN+rVV10", "starting_structure": "a calculated one from the Alexandria database"}, "ground_state": {"method": "r²SCAN+rVV10", "program": "dft", "energy_above_hull_meV_per_atom": 38}, "notes_on_the_results": {"notes": ["By their coarse meshes of k-points, the list's energies can be several meV off.", "Spins are opposed in all of the Pa–Pa pairs at 4.50 Å and in half at 4.69 Å. The spins form (110) layers 1.4 to 3.0 Å apart, two up and two down.", "This is the lowest state found from 11 collinear starts. The list's distances and energies, per Pa, are from rougher runs with fewer k-points, on the structure relaxed from parallel spins. With the two compared states relaxed and with the full k-points, this state lies 41 meV per Pa below parallel spins. The list leaves out further states, from +0.3 up. In the list, the states at −0.2, −0.1 and 0 are metals.", "The ground state's band edges weren't searched for again with spin–orbit coupling, so its gap with that may be too wide."]}}